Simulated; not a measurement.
{"formula": "Li2Nd2Ge3", "space_group": "Cmcm", "property": "electric field gradients and quadrupole couplings", "method": {"name": "r²SCAN", "program": "our DFT code", "known_error": "In our tests on 74 crystals, 83 quadrupole couplings of various elements lay typically 10% from the measured ones, and within 25% four times in five, though small ones can be far off."}, "notes": ["The gradients are for atoms at rest. Vzz is the tensor's principal value of largest size. A coupling is the size of eQVzz/h, for the isotope's tabulated quadrupole moment Q (Stone, IAEA, INDC(NDS)-0833, 2021). A site's number counts its element's sites in the structure's order.", "In our tests on five metals of lanthanides with 4f in the core, each relaxed in both codes, our DFT code's and VASP's gradients at atoms other than the lanthanide and Pt differed by up to a quarter, and small ones and their asymmetries by more.", "Any hyperfine field from the 4f moments of Nd is left out.", "The remaining notes are on the crystal's structure and ground state.", "Nd is calculated as trivalent, with its 4f electrons held in the core, so their moment and levels are left out. Its PAW file is pslibrary's, regenerated with an added f projector that was set by agreement with VASP."], "caution": "Some of these results are doubtful; see the notes after them.", "values": {"sites": {"Li": {"Vzz_1e21_V_per_m2": -0.06, "asymmetry": 0.48, "Vzz_axis": "along a", "isotope": "7Li", "quadrupole_coupling_size_MHz": 0.059, "highest_NQR_line_MHz": 0.031}, "Nd1": {"Vzz_1e21_V_per_m2": null}, "Nd2": {"Vzz_1e21_V_per_m2": null}, "Ge1": {"Vzz_1e21_V_per_m2": 7.0, "asymmetry": 0.06, "isotope": "73Ge", "quadrupole_coupling_size_MHz": 33.2, "highest_NQR_line_MHz": 5.53}, "Ge2": {"Vzz_1e21_V_per_m2": -7.95, "asymmetry": 0.77, "isotope": "73Ge", "quadrupole_coupling_size_MHz": 37.7, "highest_NQR_line_MHz": 5.97}}}, "structure": {"cell": {"a": 4.441, "b": 18.715, "c": 6.928}, "sites": [["Li", "8f", 0, 0.1907, 0.0615], ["Nd", "4c", 0, 0.3419, 0.25], ["Nd", "4c", 0, 0.5525, 0.25], ["Ge", "4c", 0, 0.7201, 0.25], ["Ge", "8f", 0, 0.0614, 0.5683]], "relaxed_in": "r²SCAN", "starting_structure": "a measured one from the Crystallography Open Database"}, "ground_state": {"method": "r²SCAN", "program": "our DFT code", "energy_above_hull_meV_per_atom": 0, "magnetic_order_without_4f_moments": "none"}, "notes_on_the_results": {"notes": ["In 10²¹ V/m², Vzz comes out as +7.96 (asymmetry 0.44) at Nd1 and +5.45 (asymmetry 0.39) at Nd2. That isn't given as a value, since the 4f electrons are frozen as a round shell, which leaves out their own gradient.", "At Ge1 and Ge2, a coarser mesh of k-points may change the gradient by up to a quarter, or by 0.04 × 10²¹ V/m² where it is small."]}, "run_times": {"this_property": ["Our DFT code, r²SCAN single point with electric field gradients, 2 runs (14 atoms): 13 s (360 k-points) and 23 s (756 k-points) on 16 vCPUs (AMD EPYC)."]}}